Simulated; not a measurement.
{"formula": "Mg6Ga2N", "space_group": "Fm-3m", "property": "surface energy and work function", "of": {"face": "(1 0 0)", "terminations": ["Mg4N, with Mg2Ga2 at 2.14 Å beneath it as cut", "Mg2Ga2, with Mg4N at 2.14 Å beneath it as cut"]}, "method": {"name": "r²SCAN on a slab", "program": "dft", "known_error": "In our r²SCAN tests, work functions were 0.2 eV too low on average and up to 0.7 (37 faces of 16 crystals), and five elements' mean surface energies within 21% of measurement; compounds' are untested."}, "notes": ["The surface stress is rough: in our test on one face of a metal, it went from 0.8 to 1.9 N/m with the mesh and the thickness.", "The cut breaks 21.8 Mg–Ga (3.03 Å) and 2.7 Mg–N (2.11 Å) bonds per nm², for the two new faces together.", "The slab's two sides differ, so its energy and stress are their means, and any pair of numbers is in the order of the terminations.", "The slab is bare and stoichiometric. A learned potential (PET-OMat) chose its cut and starting positions, from which r²SCAN relaxed it, with its middle held. A reconstruction may have been missed, and no other thickness was tried."], "structure": {"cell": {"a": 8.575}, "sites": [["Mg", "24e", 0.2463, 0, 0], ["Ga", "8c", 0.25, 0.25, 0.25], ["N", "4a", 0, 0, 0]], "relaxed_in": "r²SCAN", "starting_structure": "a guess, made by putting other elements into a known structure and scaling its cell", "slab": {"atoms": 27, "thickness_A": 12.9, "surface_cell": {"a": 6.06, "b": 6.06, "gamma": 90.0}}}, "values": {"mean_surface_energy_J_per_m2": 0.93, "work_function_eV": [3.41, 3.89], "mean_tensile_surface_stress_averaged_over_directions_N_per_m": 1.2, "outer_atoms_move_out_from_slab_middle_A": [{"Mg": -0.06, "N": -0.05}, {"Mg": 0.08, "Ga": -0.06}]}, "ground_state": {"method": "r²SCAN", "program": "dft", "energy_above_hull_meV_per_atom": 56, "magnetic_order": "none"}, "run_times": {"this_property": ["The learned potential PET-OMat, first guess at the structure, which DFT may not use (9 atoms): 7 s on 4 vCPUs (Intel Xeon).", "The learned potential PET-OMat, screening and relaxations of candidate slabs, 3 runs (at most 112 atoms): from 25 s (1 face) to 93 s (7 faces) on 16 vCPUs, summing to 2.8 min.", "r²SCAN relaxation in a fixed cell, 3 runs (cell with vacuum): from 14 s (27 atoms, 36 k-points, 3 steps) to 37 s (36 atoms, 30 k-points, 4 steps) on 16 vCPUs (AMD EPYC), summing to 70 s.", "r²SCAN single point, 3 runs (cell with vacuum): from 13 s (27 atoms, 81 k-points) to 36 s (36 atoms, 63 k-points) on 16 vCPUs (AMD EPYC), summing to 67 s.", "r²SCAN single point, 3 runs (9 atoms): from 41 s (1,134 k-points) to 96 s (1,386 k-points) on 4 vCPUs (AMD EPYC), summing to 3.1 min.", "Together these used 94 vCPU-minutes.", "These runs were for 3 cuts of its faces together."]}}